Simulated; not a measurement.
{"material": "amorphous SiO₂/largely crystalline HfO₂ with an oxide layer of 50% Cs and 50% Gd", "family": "dipole layers between amorphous silica and largely crystalline hafnia", "design": {"dopant": "Gd", "codopant": "Cs", "share": 50}, "added_cations_1e14_per_cm2": {"Cs": 3.63, "Gd": 3.63}, "method": "Learned potentials made this structure. NEP89 quenched the two films, and PET-MAD relaxed them, and then, with every mass set to 25 u, melted the middle of the stack at 5000 K, held it at 3200 K for 4.5 ps, cooled it to 1400 K in 9 ps and then to 100 K, and relaxed it. r²SCAN in VASP at 420 eV (PAW, Γ point, dipole correction) then relaxed it for up to 12 steps, towards 0.12 eV/Å. Atoms tagged 0 stayed where the potentials put them, and those tagged 2 moved as one body. A threshold shift is the vacuum step of a blank, which is the same stack with a layer of HfO₂, less this stack's. The learned potential is poor for open 4f shells, so it melted Y in place of Gd, and only the DFT relaxation tells the two apart. There Gd is trivalent, with its 4f electrons held in the core, so their levels are left out of the gap. Our DFT code has no PAW file of Eu, Gd or Yb with 4f in the core, so VASP calculated these cells. The undoped ones are our DFT code's.", "check_against_measurements": "This method missed its check: for six elements, differences between mean shifts were 0.32 V off, where 0.25 was allowed and predicting no change gives 0.44. That supports a large change's direction, and not its size. The other quantities are unchecked. No measured shift was compared for Cs. Measured with Gd alone, in other stacks: about −0.35 V from a cap of unknown dose, though +0.11 V without the gate's silicon overlayer (Caraveo-Frescas et al., Applied Physics Letters, 2012).", "limits": "There is no silicon channel, gate metal or fixed charge, and the layer was put at the interface by hand. The potentials have no explicit long-range electrostatics. PET-MAD's energies favour large dipoles more than r²SCAN's do, so it probably exaggerates differences between layers. The slab's free faces can set its gap. The melt's height is fixed by an assumed volume for each oxide, which the added thickness mostly repeats.", "note": "This is one small glass. Its step scatters from glass to glass by 0.6 to 1.2 V, depending on the layer, so only the mean of many is a prediction. A state's shares are of its weight inside VASP's PAW spheres, and another division would give other shares.", "zero_of_the_shifts": "The blank only adds HfO₂ to HfO₂, which should shift nothing, yet its vacuum step lies 0.26 ± 0.05 V from that of the stack with no layer, for an unknown cause. So the zero of these shifts is unsure by about that much, and those from the blank were mostly more negative than the measured ones.", "threshold_shift_of_all_cells_V": {"mean": -1.103, "standard_error": 0.09, "cells": 126, "mean_from_the_stack_with_no_layer": -0.842}, "r2SCAN": {"vacuum_step_hafnia_less_silica_eV": -0.093, "slab_gap_eV": 3.494, "highest_filled_state_shares": {"Si": 0.0, "O": 0.9, "Hf": 0.02, "Gd": 0.07, "Cs": 0.01}, "lowest_empty_state_shares": {"Si": 0.37, "O": 0.6, "Hf": 0.0, "Gd": 0.01, "Cs": 0.01}, "threshold_shift_V": -1.303, "largest_force_left_eV_per_angstrom": 0.573, "dopants": {"Cs": {"effective_coordination_number": 6.9, "oxygen_bond_angstrom": 3.203, "share_of_its_oxygens_on_Si": 0.62, "share_of_its_oxygens_on_Hf": 0.38}, "Gd": {"effective_coordination_number": 4.21, "oxygen_bond_angstrom": 2.259, "share_of_its_oxygens_on_Si": 0.24, "share_of_its_oxygens_on_Hf": 0.76}}, "Si_O_Si_bridges": 44, "oxygens_on_one_Si": 7, "O_O_bonds": 0}, "structure_from_the_learned_potentials": {"cell_angstrom": [10.5, 10.5, 30.0], "elements": "Si O O Si O O O O O O O O O O Si O O O O Si O Si O Si O O O Si O O Si O Si Si O O O O O Si O O Si Si Si Si Si O O O O O O Si Si O O O Si Si Si Si O O O O O O Si Si O O O O Hf O O Hf Hf O O Hf O O O O O Hf Hf O O Hf Hf O O Hf O O O O O Hf O O O Hf Hf Hf O O Hf O O O Hf O O O O O O O O Hf O Hf Hf Hf Hf O O O O O O O O Hf Hf Hf Hf O O O Gd Cs Cs O Gd O Cs O Gd Cs O O O O Gd O", "tags": "1001111100110100100000001010110110011001000101000001100100111100111110012212212222211111122211212111212122211212122211221122112121112212122211111111111111111111", "positions_angstrom": [[5.161, 4.596, 9.778], [6.033, 1.217, 6.423], [3.886, 8.082, 8.739], [3.12, 5.057, 11.901], [1.16, 10.065, 11.487], [10.276, 7.657, 11.594], [0.071, 0.657, 9.345], [6.375, 4.21, 10.617], [4.447, 2.524, 8.15], [1.002, 2.716, 5.386], [0.45, 2.126, 11.479], [8.413, 1.819, 11.755], [8.086, 0.843, 8.109], [1.439, 7.853, 9.807], [3.244, 1.565, 8.679], [6.092, 9.52, 7.955], [1.861, 6.046, 11.579], [9.304, 9.105, 8.158], [6.905, 5.936, 6.152], [1.547, 9.244, 5.99], [5.449, 5.414, 8.402], [9.769, 4.477, 8.619], [0.288, 3.91, 7.518], [2.596, 6.413, 6.113], [5.212, 8.308, 12.778], [10.462, 9.365, 5.711], [8.425, 10.045, 10.38], [6.982, 0.121, 7.125], [4.448, 5.857, 12.447], [3.667, 4.595, 10.347], [2.14, 1.703, 6.001], [2.579, 4.013, 12.941], [4.642, 7.036, 13.603], [4.805, 9.402, 8.926], [7.857, 9.764, 6.057], [9.302, 3.422, 9.777], [3.113, 7.276, 14.111], [8.753, 5.523, 7.928], [1.642, 5.239, 5.515], [1.093, 0.947, 10.609], [5.622, 3.816, 6.25], [9.032, 7.354, 6.094], [8.516, 5.862, 6.364], [8.235, 0.21, 11.857], [4.952, 2.414, 6.599], [0.214, 9.058, 12.366], [9.152, 8.893, 6.522], [4.192, 6.049, 6.093], [2.104, 0.169, 5.449], [2.278, 7.878, 5.408], [9.487, 4.816, 5.504], [2.52, 1.58, 10.115], [0.887, 8.6, 13.763], [5.515, 5.344, 6.766], [2.284, 7.912, 8.49], [5.365, 9.417, 10.428], [2.138, 6.531, 7.668], [2.01, 1.713, 7.637], [9.148, 10.48, 9.01], [1.717, 7.621, 14.813], [0.724, 6.676, 10.649], [9.558, 2.983, 11.405], [3.814, 0.082, 8.517], [1.738, 9.137, 7.593], [0.002, 5.62, 9.668], [9.387, 9.942, 12.758], [2.219, 3.212, 15.684], [6.811, 10.305, 12.422], [5.268, 9.791, 12.059], [0.465, 4.179, 5.928], [3.65, 2.209, 5.651], [4.186, 0.316, 12.453], [7.22, 10.154, 24.548], [1.972, 3.143, 24.565], [7.083, 8.456, 20.36], [1.972, 10.148, 24.553], [4.415, 6.64, 24.614], [6.615, 0.209, 17.551], [5.844, 3.143, 23.073], [9.659, 3.147, 24.611], [7.219, 3.15, 24.541], [0.599, 10.148, 23.081], [9.661, 6.65, 24.605], [8.73, 3.15, 21.09], [1.743, 5.193, 18.174], [1.906, 8.293, 20.055], [3.412, 5.695, 20.392], [5.268, 4.998, 19.944], [8.732, 1.227, 20.693], [1.972, 6.65, 24.563], [4.415, 3.138, 24.609], [0.601, 3.15, 23.09], [1.61, 4.981, 20.199], [9.853, 4.137, 16.403], [9.984, 4.898, 22.796], [10.319, 8.339, 20.275], [2.008, 8.396, 22.601], [0.5, 10.273, 21.0], [6.989, 8.844, 18.453], [0.159, 7.967, 18.307], [7.256, 8.398, 22.596], [2.122, 8.822, 18.089], [9.983, 8.399, 22.79], [5.722, 6.92, 20.868], [2.011, 4.9, 22.608], [8.514, 8.398, 24.178], [3.264, 1.391, 24.186], [4.877, 1.377, 20.013], [5.405, 3.159, 20.882], [7.258, 4.906, 22.592], [1.551, 1.297, 20.034], [4.415, 10.14, 24.612], [7.27, 4.765, 19.438], [9.661, 10.148, 24.604], [8.511, 1.398, 24.175], [7.255, 1.399, 22.59], [4.918, 1.086, 18.043], [9.902, 4.9, 19.061], [9.983, 1.401, 22.791], [4.728, 1.391, 22.79], [7.816, 1.57, 16.824], [8.527, 6.708, 16.751], [4.733, 4.894, 22.799], [3.264, 8.39, 24.187], [1.003, 3.177, 20.93], [8.742, 5.066, 20.686], [8.511, 4.898, 24.178], [3.748, 8.617, 20.67], [5.845, 10.144, 23.079], [8.676, 9.658, 20.557], [3.294, 0.113, 20.559], [4.046, 8.51, 18.733], [2.008, 1.403, 22.602], [4.732, 8.392, 22.796], [7.098, 1.267, 19.532], [7.221, 6.649, 24.557], [3.12, 2.535, 19.405], [0.602, 6.649, 23.087], [5.85, 6.644, 23.084], [3.267, 4.891, 24.192], [10.252, 5.902, 17.224], [8.592, 7.13, 20.44], [1.685, 0.179, 18.299], [5.647, 9.916, 20.934], [0.895, 4.146, 14.384], [6.655, 3.715, 13.728], [7.496, 7.078, 10.654], [9.654, 4.05, 12.579], [8.707, 3.092, 18.056], [0.874, 6.294, 15.277], [3.504, 0.567, 15.058], [0.43, 6.436, 21.01], [6.51, 7.442, 16.66], [9.716, 10.015, 15.952], [5.608, 6.603, 14.796], [4.923, 4.897, 18.037], [10.01, 1.645, 19.201], [1.998, 8.529, 16.108], [3.17, 3.718, 17.484], [6.339, 9.482, 16.041]]}, "structure_after_r2SCAN": {"cell_angstrom": [10.5, 10.5, 30.0], "elements": "Si O O Si O O O O O O O O O O Si O O O O Si O Si O Si O O O Si O O Si O Si Si O O O O O Si O O Si Si Si Si Si O O O O O O Si Si O O O Si Si Si Si O O O O O O Si Si O O O O Hf O O Hf Hf O O Hf O O O O O Hf Hf O O Hf Hf O O Hf O O O O O Hf O O O Hf Hf Hf O O Hf O O O Hf O O O O O O O O Hf O Hf Hf Hf Hf O O O O O O O O Hf Hf Hf Hf O O O Gd Cs Cs O Gd O Cs O Gd Cs O O O O Gd O", "tags": "1001111100110100100000001010110110011001000101000001100100111100111110012212212222211111122211212111212122211212122211221122112121112212122211111111111111111111", "positions_angstrom": [[5.069, 4.581, 9.742], [6.033, 1.217, 6.423], [3.886, 8.082, 8.739], [3.022, 5.058, 11.827], [1.126, 10.14, 11.369], [10.21, 7.724, 11.51], [0.014, 0.721, 9.289], [6.212, 4.087, 10.63], [4.447, 2.524, 8.15], [1.002, 2.716, 5.386], [0.346, 2.188, 11.424], [8.311, 1.787, 11.662], [8.086, 0.843, 8.109], [1.49, 7.807, 9.836], [3.244, 1.565, 8.679], [6.092, 9.52, 7.955], [1.663, 5.982, 11.666], [9.304, 9.105, 8.158], [6.905, 5.936, 6.152], [1.547, 9.244, 5.99], [5.449, 5.414, 8.402], [9.769, 4.477, 8.619], [0.288, 3.91, 7.518], [2.596, 6.413, 6.113], [4.762, 8.529, 12.772], [10.462, 9.365, 5.711], [8.401, 9.99, 10.355], [6.982, 0.121, 7.125], [4.319, 5.987, 12.261], [3.547, 4.672, 10.247], [2.14, 1.703, 6.001], [2.589, 3.945, 12.848], [4.441, 7.104, 13.486], [4.805, 9.402, 8.926], [7.857, 9.764, 6.057], [9.216, 3.393, 9.69], [2.933, 7.058, 14.116], [8.753, 5.523, 7.928], [1.642, 5.239, 5.515], [1.032, 1.042, 10.537], [5.622, 3.816, 6.25], [9.032, 7.354, 6.094], [8.516, 5.862, 6.364], [8.177, 0.176, 11.805], [4.952, 2.414, 6.599], [0.175, 9.136, 12.234], [9.152, 8.893, 6.522], [4.192, 6.049, 6.093], [2.104, 0.169, 5.449], [2.278, 7.878, 5.408], [9.487, 4.816, 5.504], [2.476, 1.648, 10.088], [0.964, 8.751, 13.568], [5.515, 5.344, 6.766], [2.284, 7.912, 8.49], [5.354, 9.42, 10.421], [2.138, 6.531, 7.668], [2.01, 1.713, 7.637], [9.121, 10.466, 9.003], [1.59, 7.732, 14.689], [0.654, 6.683, 10.634], [9.409, 2.986, 11.308], [3.814, 0.082, 8.517], [1.738, 9.137, 7.593], [-0.006, 5.592, 9.661], [9.371, 9.999, 12.708], [1.76, 3.3, 15.48], [6.798, 10.194, 12.421], [5.209, 9.912, 11.998], [0.465, 4.179, 5.928], [3.65, 2.209, 5.651], [4.312, 0.658, 12.25], [6.853, 10.615, 24.124], [1.605, 3.604, 24.141], [6.756, 8.929, 19.979], [1.606, 10.608, 24.129], [4.049, 7.101, 24.19], [6.151, 0.619, 17.153], [5.478, 3.604, 22.65], [9.293, 3.608, 24.187], [6.853, 3.611, 24.117], [0.233, 10.609, 22.657], [9.294, 7.111, 24.181], [8.218, 3.618, 20.494], [1.407, 5.47, 17.818], [1.59, 8.717, 19.699], [3.049, 6.166, 19.997], [4.904, 5.481, 19.57], [8.308, 1.67, 20.3], [1.605, 7.111, 24.14], [4.049, 3.599, 24.185], [0.235, 3.61, 22.666], [1.27, 5.39, 19.831], [9.527, 4.511, 16.079], [9.618, 5.359, 22.372], [9.989, 8.778, 19.89], [1.642, 8.856, 22.178], [0.182, 10.682, 20.606], [6.739, 9.36, 18.08], [-0.121, 8.36, 17.946], [6.89, 8.858, 22.172], [1.844, 9.266, 17.803], [9.616, 8.86, 22.366], [5.335, 7.425, 20.471], [1.644, 5.361, 22.184], [8.148, 8.859, 23.754], [2.897, 1.851, 23.763], [4.508, 1.827, 19.652], [5.06, 3.626, 20.469], [6.891, 5.366, 22.168], [1.178, 1.706, 19.675], [4.048, 10.601, 24.188], [6.878, 5.437, 19.041], [9.294, 10.609, 24.18], [8.144, 1.859, 23.751], [6.888, 1.86, 22.166], [4.486, 1.611, 17.657], [9.539, 5.337, 18.7], [9.617, 1.862, 22.367], [4.362, 1.852, 22.366], [7.391, 1.924, 16.41], [8.254, 7.143, 16.452], [4.367, 5.355, 22.375], [2.897, 8.851, 23.763], [0.564, 3.61, 20.546], [8.379, 5.558, 20.288], [8.145, 5.359, 23.755], [3.428, 9.044, 20.324], [5.479, 10.605, 22.655], [8.34, 10.121, 20.211], [2.946, 0.542, 20.181], [3.762, 8.976, 18.398], [1.641, 1.864, 22.178], [4.365, 8.853, 22.372], [6.693, 1.682, 19.115], [6.855, 7.11, 24.134], [2.742, 2.972, 19.155], [0.236, 7.11, 22.663], [5.484, 7.105, 22.66], [2.9, 5.352, 23.768], [9.936, 6.266, 16.916], [8.248, 7.609, 20.042], [1.355, 0.622, 17.924], [5.306, 10.381, 20.541], [0.588, 4.386, 14.18], [5.912, 2.964, 13.402], [7.461, 6.59, 11.944], [9.462, 4.138, 12.394], [8.317, 3.48, 17.708], [0.552, 6.542, 15.065], [2.823, 0.772, 14.601], [0.08, 6.875, 20.598], [6.2, 7.758, 16.446], [9.385, 10.316, 15.835], [5.565, 6.754, 14.552], [4.54, 5.366, 17.676], [9.622, 2.013, 18.832], [1.914, 8.697, 15.907], [2.894, 3.953, 17.163], [5.813, 9.827, 15.722]]}, "run_times": ["melt and quench of 2 cells with the learned potential PET-MAD, 64 runs (160 atoms): 2,176 to 5,678 s each on 4 vCPUs (AMD EPYC, Intel Xeon).", "r²SCAN relaxation in VASP, 126 runs (160 atoms): 1,190 to 7,216 s each on 16 vCPUs (AMD EPYC, Intel Xeon).", "HSE06 single point in VASP, 4 runs (160 atoms): 1,273 to 1,780 s each on 16 vCPUs (AMD EPYC, Intel Xeon)."]}